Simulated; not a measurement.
{"formula": "LaInS3", "space_group": "Pnma", "property": "large polarons", "method": {"name": "r²SCAN, by Fröhlich's model and Feynman's solution of it, from the band masses, the Born charges and the vibrations at Γ", "program": "dft", "known_error": "In our tests on six simple semiconductors and halides, the electrons' coupling lay within 20% of the value that follows from measurements in five (listed by Devreese, arXiv:cond-mat/0004497) and was half of it in CuCl (whose measured phonon we took from memory), and holes, edges of d or f bands and compounds of Pb, Bi or Po weren't tested."}, "notes": ["Spin–orbit coupling is left out. Where an edge is made of the levels of In, other than s levels, it can change that carrier's mass severalfold, and the other values change with the mass.", "Masses are in electron masses, at the polar phonons' energy from each band edge, and α is the Fröhlich coupling. The model leaves out short-range forces, which can trap a carrier whatever its α.", "Here k is in the reciprocal vectors of the cell that is given.", "The remaining notes are on the crystal's structure and ground state.", "The gap in r²SCAN is typically 20 to 30% too narrow, by our tests."], "caution": "Some of these results are doubtful; see the notes after them.", "structure": {"cell": {"a": 8.061, "b": 4.034, "c": 13.656}, "sites": [["La", "4c", 0.0942, 0.25, 0.1692], ["In", "4c", 0.3387, 0.25, 0.9414], ["S", "4c", 0.1824, 0.25, 0.783], ["S", "4c", 0.3491, 0.25, 0.5118], ["S", "4c", 0.4756, 0.25, 0.1151]], "relaxed_in": "r²SCAN", "starting_structure": "a calculated one from the Open Quantum Materials Database"}, "values": {"electron_frohlich_coupling": 1.3, "electron_polaron_binding_meV": 45, "electron_polaron_mass_m_e": 0.76, "hole_frohlich_coupling": 2.05, "hole_polaron_binding_meV": 72, "hole_polaron_mass_m_e": 2.1, "mean_longitudinal_polar_phonon_meV": 34}, "ground_state": {"method": "r²SCAN", "program": "dft", "energy_above_hull_meV_per_atom": 20, "magnetic_order": "none"}, "notes_on_the_results": {"notes": ["ε∞ is 8.03 and ε₀ is 24.1, and 1/ε∞ − 1/ε₀, as a mean over directions, is 0.0831. The longitudinal polar modes that screen most lie between 26 and 39 meV.", "Electrons, at a point near k = (0.33, 0, 0): the conductivity mass is 0.59, and α uses ⟨√m⟩² = 0.60. Summed over the polar modes, α is 1.30, and with a mean phonon of 34 meV the length √(ħ/2mω) is 13.6 Å. The polaron is bound by 45.0 meV, and its mass is 0.76.", "Holes, at a point near k = (0, 0.2, 0): the conductivity mass is 1.2, and α uses ⟨√m⟩² = 1.5. Summed over the polar modes, α is 2.05, and with a mean phonon of 34 meV the length √(ħ/2mω) is 8.6 Å. The polaron is bound by 71.9 meV, and its mass is 2.1. With the band's anisotropy, the coupling adds to the polaron's mass, to first order, as α = 2.79 would in a round band. By direction and band, the masses run from about 0.59 to 25 or more, so one mass stands for them only roughly.", "Each band within 0.12 eV of an edge is calculated out to 0.4 Å⁻¹ from it, and interpolated smoothly between the calculated directions. The conductivity mass is from the carriers' mean squared speed in those bands, by Boltzmann's weights. Their kT is set to two fifths of the phonons' energy, so that a parabolic band's current would be carried at that energy.", "For the coupling and the range of masses, a band is taken as a parabola in each direction, which understates α and the polaron's mass where it flattens further out. Where it doesn't reach the phonons' energy, the parabola is fitted where it comes nearest to that, and is rough. In the coupling, a split-off band counts by its Boltzmann factor at 300 K, or is left out if it's over 0.04 eV away and flat in some direction. A polaron's mass is the conductivity mass times the factor that Feynman's whole solution gives for the ellipsoid that best fits its band.", "With so narrow a calculated gap, ε∞ and a light band's mass can be far off, and the polarons' values with them."]}, "run_times": {"this_property": ["r²SCAN DFPT Γ-point phonons, permittivity and Born charges with their ground state (20 atoms, 36 k-points, further k-points of its own for the field's response): 98 s on 16 vCPUs (AMD EPYC).", "r²SCAN single point with band energies, 2 runs (20 atoms, 24 k-points, bands at 98 k-points): 22 to 26 s each on 16 vCPUs (AMD EPYC).", "r²SCAN single point with band energies (20 atoms, 24 k-points, bands at 169 k-points): 2.0 min on 4 vCPUs (Intel Xeon).", "Together these used 47 vCPU-minutes."]}}